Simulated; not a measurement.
{"formula": "C8H6BCl2N", "space_group": "P-1", "property": "electric field gradients and quadrupole couplings", "method": {"name": "r²SCAN+rVV10", "program": "dft", "known_error": "In our tests on 74 crystals, 83 quadrupole couplings of various elements lay typically 10% from the measured ones, and within 25% four times in five, though small ones can be far off."}, "notes": ["The gradients are for atoms at rest. Vzz is the tensor's principal value of largest size. A coupling is the size of eQVzz/h, for the isotope's tabulated quadrupole moment Q (Stone, IAEA, INDC(NDS)-0833, 2021). A site's number counts its element's sites in the structure's order.", "Our tests had no ²H, and no ¹⁴N in a molecule. Where water or a CH₃, NH₃ or NH₄ group turns, a measured coupling is an average, and can be far smaller.", "The remaining notes are on the crystal's structure and ground state.", "In a crystal of molecules, the gap in r²SCAN+rVV10 was typically 35 to 45% narrower than by G₀W₀ in our tests."], "structure": {"cell": {"a": 7.229, "b": 8.137, "c": 14.331, "alpha": 88.9, "beta": 76.92, "gamma": 88.52}, "sites": [["C", "2i", 0.0378, 0.4149, 0.1601], ["C", "2i", 0.0468, 0.5874, 0.1673], ["C", "2i", 0.1342, 0.3375, 0.0793], ["C", "2i", 0.1455, 0.681, 0.0944], ["C", "2i", 0.1946, 0.1023, 0.3263], ["C", "2i", 0.1863, 0.9289, 0.3314], ["C", "2i", 0.2232, 0.1919, 0.4005], ["C", "2i", 0.2096, 0.8469, 0.412], ["C", "2i", 0.2779, 0.2208, 0.5549], ["C", "2i", 0.2877, 0.8792, 0.5917], ["C", "2i", 0.3059, 0.1597, 0.6395], ["C", "2i", 0.3113, 0.9886, 0.659], ["C", "2i", 0.3378, 0.7188, 0.9401], ["C", "2i", 0.3766, 0.3799, 0.9005], ["C", "2i", 0.44, 0.6629, 0.8548], ["C", "2i", 0.4622, 0.493, 0.8341], ["H", "2i", 0.0293, 0.3527, 0.768], ["H", "2i", 0.0498, 0.6533, 0.7812], ["H", "2i", 0.151, 0.8132, 0.0985], ["H", "2i", 0.1737, 0.1661, 0.2625], ["H", "2i", 0.1606, 0.863, 0.2707], ["H", "2i", 0.2275, 0.3246, 0.3976], ["H", "2i", 0.2776, 0.3513, 0.5386], ["H", "2i", 0.3309, 0.2445, 0.6925], ["H", "2i", 0.3373, 0.9468, 0.7272], ["H", "2i", 0.3241, 0.8483, 0.9572], ["H", "2i", 0.4494, 0.5452, 0.2341], ["H", "2i", 0.4903, 0.2487, 0.1981], ["B", "2i", 0.2528, 0.4336, 0.996], ["B", "2i", 0.2486, 0.9386, 0.4967], ["N", "2i", 0.2491, 0.1189, 0.4842], ["N", "2i", 0.2453, 0.6128, 0.0103], ["Cl", "2i", 0.1056, 0.1253, 0.0762], ["Cl", "2i", 0.1874, 0.6337, 0.4129], ["Cl", "2i", 0.3125, 0.6705, 0.619], ["Cl", "2i", 0.4221, 0.1728, 0.8714]], "relaxed_in": "r²SCAN+rVV10", "starting_structure": "a measured one from the Crystallography Open Database"}, "values": {"sites": {"C1": {"Vzz_1e21_V_per_m2": 3.02, "asymmetry": 0.09}, "C2": {"Vzz_1e21_V_per_m2": 2.33, "asymmetry": 0.18}, "C3": {"Vzz_1e21_V_per_m2": -4.5, "asymmetry": 0.57}, "C4": {"Vzz_1e21_V_per_m2": -2.85, "asymmetry": 0.13}, "C5": {"Vzz_1e21_V_per_m2": 2.35, "asymmetry": 0.18}, "C6": {"Vzz_1e21_V_per_m2": 2.96, "asymmetry": 0.12}, "C7": {"Vzz_1e21_V_per_m2": -2.86, "asymmetry": 0.14}, "C8": {"Vzz_1e21_V_per_m2": -4.48, "asymmetry": 0.59}, "C9": {"Vzz_1e21_V_per_m2": -2.93, "asymmetry": 0.16}, "C10": {"Vzz_1e21_V_per_m2": -4.48, "asymmetry": 0.6}, "C11": {"Vzz_1e21_V_per_m2": 2.29, "asymmetry": 0.22}, "C12": {"Vzz_1e21_V_per_m2": 2.94, "asymmetry": 0.11}, "C13": {"Vzz_1e21_V_per_m2": -2.91, "asymmetry": 0.14}, "C14": {"Vzz_1e21_V_per_m2": -4.49, "asymmetry": 0.59}, "C15": {"Vzz_1e21_V_per_m2": 2.3, "asymmetry": 0.22}, "C16": {"Vzz_1e21_V_per_m2": 2.94, "asymmetry": 0.1}, "H1": {"Vzz_1e21_V_per_m2": 2.9, "asymmetry": 0.08, "isotope": "2H", "quadrupole_coupling_size_MHz": 0.2, "highest_NQR_line_MHz": 0.154}, "H2": {"Vzz_1e21_V_per_m2": 2.81, "asymmetry": 0.06, "isotope": "2H", "quadrupole_coupling_size_MHz": 0.194, "highest_NQR_line_MHz": 0.148}, "H3": {"Vzz_1e21_V_per_m2": 2.88, "asymmetry": 0.12, "isotope": "2H", "quadrupole_coupling_size_MHz": 0.199, "highest_NQR_line_MHz": 0.155}, "H4": {"Vzz_1e21_V_per_m2": 2.9, "asymmetry": 0.07, "isotope": "2H", "quadrupole_coupling_size_MHz": 0.2, "highest_NQR_line_MHz": 0.153}, "H5": {"Vzz_1e21_V_per_m2": 2.89, "asymmetry": 0.06, "isotope": "2H", "quadrupole_coupling_size_MHz": 0.199, "highest_NQR_line_MHz": 0.153}, "H6": {"Vzz_1e21_V_per_m2": 2.9, "asymmetry": 0.12, "isotope": "2H", "quadrupole_coupling_size_MHz": 0.2, "highest_NQR_line_MHz": 0.156}, "H7": {"Vzz_1e21_V_per_m2": 2.8, "asymmetry": 0.12, "isotope": "2H", "quadrupole_coupling_size_MHz": 0.194, "highest_NQR_line_MHz": 0.151}, "H8": {"Vzz_1e21_V_per_m2": 2.9, "asymmetry": 0.07, "isotope": "2H", "quadrupole_coupling_size_MHz": 0.2, "highest_NQR_line_MHz": 0.154}, "H9": {"Vzz_1e21_V_per_m2": 2.87, "asymmetry": 0.06, "isotope": "2H", "quadrupole_coupling_size_MHz": 0.198, "highest_NQR_line_MHz": 0.152}, "H10": {"Vzz_1e21_V_per_m2": 2.8, "asymmetry": 0.13, "isotope": "2H", "quadrupole_coupling_size_MHz": 0.194, "highest_NQR_line_MHz": 0.151}, "H11": {"Vzz_1e21_V_per_m2": 2.8, "asymmetry": 0.06, "isotope": "2H", "quadrupole_coupling_size_MHz": 0.194, "highest_NQR_line_MHz": 0.148}, "H12": {"Vzz_1e21_V_per_m2": 2.9, "asymmetry": 0.08, "isotope": "2H", "quadrupole_coupling_size_MHz": 0.201, "highest_NQR_line_MHz": 0.154}, "B1": {"Vzz_1e21_V_per_m2": 2.28, "asymmetry": 0.76, "isotope": "11B", "quadrupole_coupling_size_MHz": 2.24, "highest_NQR_line_MHz": 1.22}, "B2": {"Vzz_1e21_V_per_m2": 2.29, "asymmetry": 0.76, "isotope": "11B", "quadrupole_coupling_size_MHz": 2.24, "highest_NQR_line_MHz": 1.22}, "N1": {"Vzz_1e21_V_per_m2": 2.7, "asymmetry": 0.28, "isotope": "14N", "quadrupole_coupling_size_MHz": 1.34, "highest_NQR_line_MHz": 1.1}, "N2": {"Vzz_1e21_V_per_m2": 2.7, "asymmetry": 0.28, "isotope": "14N", "quadrupole_coupling_size_MHz": 1.34, "highest_NQR_line_MHz": 1.1}, "Cl1": {"Vzz_1e21_V_per_m2": 33.7, "asymmetry": 0.19, "Vzz_axis": "towards a neighbouring C", "isotope": "35Cl", "quadrupole_coupling_size_MHz": 66.5, "highest_NQR_line_MHz": 33.4}, "Cl2": {"Vzz_1e21_V_per_m2": 33.7, "asymmetry": 0.19, "Vzz_axis": "towards a neighbouring C", "isotope": "35Cl", "quadrupole_coupling_size_MHz": 66.6, "highest_NQR_line_MHz": 33.5}, "Cl3": {"Vzz_1e21_V_per_m2": 33.9, "asymmetry": 0.19, "Vzz_axis": "towards a neighbouring C", "isotope": "35Cl", "quadrupole_coupling_size_MHz": 67.1, "highest_NQR_line_MHz": 33.7}, "Cl4": {"Vzz_1e21_V_per_m2": 33.9, "asymmetry": 0.19, "Vzz_axis": "towards a neighbouring C", "isotope": "35Cl", "quadrupole_coupling_size_MHz": 67.0, "highest_NQR_line_MHz": 33.7}}}, "ground_state": {"method": "r²SCAN+rVV10", "program": "dft", "energy_above_hull_meV_per_atom": 320, "magnetic_order": "none"}, "notes_on_the_results": {"notes": ["By Löwdin's projections, Cl2's p orbital along the axis of Vzz holds 1.29 electrons, and the two across it 1.94 each on average; Cl3's p orbital along the axis of Vzz holds 1.30 electrons, and the two across it 1.94 each on average; Cl4's p orbital along the axis of Vzz holds 1.30 electrons, and the two across it 1.94 each on average. These counts move charge from anions to cations, so they compare only between sites with like neighbours, and to about 0.03 electron. In our tests such counts followed large changes of a gradient, but not always those of about 10%.", "The remaining notes are on the crystal's structure and ground state.", "Its volume ends 5% smaller than in the measured structure from which it began. The calculation leaves out thermal and zero-point expansion."]}, "run_times": {"this_property": ["r²SCAN+rVV10 single point with electric field gradients (72 atoms, 60 k-points): 33 s on 16 vCPUs (AMD EPYC).", "r²SCAN+rVV10 single point (72 atoms, 60 k-points): 76 s on 16 vCPUs (Intel Xeon).", "Together these used 29 vCPU-minutes."]}}